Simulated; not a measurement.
{"formula": "CoAs2", "space_group": "Pnnm", "property": "electric field gradients and quadrupole couplings", "method": {"name": "r²SCAN", "program": "dft", "known_error": "In our tests on 74 crystals, 83 quadrupole couplings of various elements lay typically 10% from the measured ones, and within 25% four times in five, though small ones can be far off."}, "notes": ["The gradients are for atoms at rest. Vzz is the tensor's principal value of largest size. A coupling is the size of eQVzz/h, for the isotope's tabulated quadrupole moment Q (Stone, IAEA, INDC(NDS)-0833, 2021).", "The remaining notes are on the crystal's structure and ground state.", "A measured crystal that otherwise matches it is reported with a distortion to a lower symmetry, which the calculated one lacks.", "A real form can lie above another if it is made at high pressure or temperature. DFT can also misrank two forms, as r²SCAN puts rutile above anatase, and hcp Co above bcc.", "r²SCAN puts the magnetic metals Cr, Fe and Co too low in energy beside many of their compounds, so one that has been made can seem unstable, most of all where that element is among its competing phases."], "caution": "Some of these results are doubtful; see the notes after them.", "values": {"sites": {"Co": {"Vzz_1e21_V_per_m2": -2.77, "asymmetry": 0.81, "isotope": "59Co", "quadrupole_coupling_size_MHz": 28.2, "highest_NQR_line_MHz": 5.61}, "As": {"Vzz_1e21_V_per_m2": -15.0, "asymmetry": 0.26, "Vzz_axis": "at 15° to its shortest bond (to Co)", "isotope": "75As", "quadrupole_coupling_size_MHz": 113, "highest_NQR_line_MHz": 57.1}}}, "structure": {"cell": {"a": 5.068, "b": 5.857, "c": 3.103}, "sites": [["Co", "2a", 0, 0, 0], ["As", "4g", 0.1874, 0.3655, 0]], "relaxed_in": "r²SCAN", "starting_structure": "a calculated one from the Materials Project"}, "ground_state": {"method": "r²SCAN", "program": "dft", "energy_above_hull_meV_per_atom": 20, "magnetic_order": "none"}, "notes_on_the_results": {"notes": ["By Löwdin's projections, As's p orbital along the axis of Vzz holds 1.29 electrons, and the two across it 1.07 each on average. These counts move charge from anions to cations, so they compare only between sites with like neighbours, and to about 0.03 electron. In our tests such counts followed large changes of a gradient, but not always those of about 10%.", "At Co, a coarser mesh of k-points may change the gradient by up to a quarter, or by 0.04 × 10²¹ V/m² where it is small.", "Where the asymmetry is near 1, Vzz's sign and axis say little.", "The remaining notes are on the crystal's structure and ground state.", "The crystal lies 20 meV per atom above another structure of this formula, a measured one (COD 9009908) in space group P2_1/c."]}, "run_times": {"this_property": ["r²SCAN single point with electric field gradients (6 atoms, 4,180 k-points): 17 s on 16 vCPUs (AMD EPYC).", "r²SCAN single point with electric field gradients (6 atoms, 2,016 k-points): 29 s on 4 vCPUs (AMD EPYC).", "r²SCAN single point (6 atoms, 924 k-points): 53 s on 4 vCPUs (Intel Xeon).", "Together these used 10 vCPU-minutes."]}}